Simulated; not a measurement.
{"formula": "Rh2Se3", "space_group": "Pbcn", "property": "Seebeck coefficient against doping and temperature", "of": {"carriers": "electrons"}, "method": {"name": "Boltzmann equation at a constant relaxation time, on r²SCAN's bands with spin–orbit coupling", "program": "The DFT code and BoltzTraP2 26.3.1", "known_error": "In our tests on six undoped semimetals at 300 K, it had the wrong sign in four, and missed the measured coefficients by 9 to 177 μV/K. In later tests with the DFT code on ScAs and WSi₂, whose bands overlap by over 1 eV, it had the right signs, and missed their small coefficients by up to 7 μV/K. In our tests on 18 doped crystals with gaps under 1 eV in r²SCAN, it missed 76 measured coefficients by 24 μV/K in the median, and nine in ten by under 100. Our checks add no k-points between the lines that a note describes, so a value can occasionally be off by several times what they show, above all where many bands cross near an edge, as in a supercell. The valence and conduction bands come so close near the Fermi level that the interpolation may not follow them, which our checks wouldn't show. That can put the mean conductivities about 10% off, the first set's mean coefficients about 10% or 10 μV/K, whichever is more, and the other values perhaps further."}, "notes": ["Each mass is that of one parabolic band with as many electrons and the same conductivity or Seebeck coefficient. Those are of the electrons alone, and count the undoped crystal's own among them.", "The values without an axis are for grains of all orientations side by side.", "While one sign of carrier conducts, the coefficient depends on how the relaxation time changes with energy, and not on its length. The second set of values has scattering in proportion to the density of states, which in doped crystals missed measurements by more, nearly always falling short, and sometimes had the wrong sign. Among undoped semimetals it had the measured sign in CoSi, NbP, NbAs, TaAs and ScAs, but on r²SCAN's bands not in Fe₂VAl.", "Doping only moves the Fermi level in the static crystal's bands, which is crude at 10²¹ per cm³. Phonon drag and polarons are left out, and whether the crystal can be so doped or so heated isn't calculated."], "caution": "Some of these results are doubtful; see the notes after them.", "values": {"net_doping_per_cm3": [1e+18, 1e+19, 1e+20, 1e+21], "seebeck_coefficient_microvolt_per_K": {"300 K": [-15, -17, -34, -57], "600 K": [-9, -11, -31, -100], "900 K": [-6, -7, -25, -114]}, "seebeck_coefficient_with_scattering_by_density_of_states_microvolt_per_K": {"300 K": [null, -4, -12, 16], "600 K": [6, 6, 5, 6], "900 K": [13, 13, 11, -2]}, "seebeck_coefficient_by_axis_microvolt_per_K": {"a": {"300 K": [null, null, null, -32], "600 K": [-14, -16, -32, -61], "900 K": [13, 11, -3, -73]}, "b": {"300 K": [-12, -14, -30, -80], "600 K": [-10, -12, -38, -129], "900 K": [-22, -24, -45, -144]}, "c": {"300 K": [-7, -10, -30, -63], "600 K": [-4, -7, -27, -108], "900 K": [-9, -11, -28, -121]}}, "conductivity_over_relaxation_time_1e18_per_ohm_m_s": {"300 K": [7.8, 7.8, 8.7, 19], "600 K": [10, 10, 11, 21], "900 K": [15, 15, 15, 22]}, "conductivity_over_relaxation_time_by_axis_1e18_per_ohm_m_s": {"a": {"300 K": [null, null, null, 19], "600 K": [10, 10, 11, 18], "900 K": [14, 14, 14, 18]}, "b": {"300 K": [5.2, 5.2, 5.7, 15], "600 K": [7.3, 7.3, 7.5, 17], "900 K": [11, 11, 11, 19]}, "c": {"300 K": [10, 10, 11, 24], "600 K": [14, 14, 14, 26], "900 K": [19, 19, 19, 30]}}, "undoped_seebeck_coefficient_microvolt_per_K": {"300 K": -15, "600 K": -9, "900 K": -5}, "undoped_seebeck_coefficient_with_scattering_by_density_of_states_microvolt_per_K": {"300 K": null, "600 K": 6, "900 K": 13}, "undoped_seebeck_coefficient_by_axis_microvolt_per_K": {"a": {"300 K": null, "600 K": -14, "900 K": 13}, "b": {"300 K": -11, "600 K": -9, "900 K": -22}, "c": {"300 K": -7, "600 K": -4, "900 K": -9}}, "undoped_conductivity_over_relaxation_time_1e18_per_ohm_m_s": {"300 K": 7.8, "600 K": 10, "900 K": 15}, "undoped_conductivity_over_relaxation_time_by_axis_1e18_per_ohm_m_s": {"a": {"300 K": null, "600 K": 10, "900 K": 14}, "b": {"300 K": 5.2, "600 K": 7.3, "900 K": 11}, "c": {"300 K": 10, "600 K": 14, "900 K": 19}}, "undoped_carriers_of_each_sign_per_cm3": {"300 K": 7.1e+19, "600 K": 1.6e+20, "900 K": 2.9e+20}, "fermi_level_above_the_conduction_band_bottom_eV": {"300 K": [0.04, 0.04, 0.06, 0.21], "600 K": [0.03, 0.03, 0.05, 0.19], "900 K": [0.02, 0.03, 0.04, 0.16]}, "conductivity_mass_in_electron_masses": {"300 K": [0.53, 0.54, 0.59, 1.5], "600 K": [0.87, 0.87, 0.92, 1.4], "900 K": [1.2, 1.2, 1.2, 1.5]}, "seebeck_mass_in_electron_masses": {"300 K": [1.1, 1.1, 1.0, 1.9], "600 K": [1.2, 1.2, 1.2, 2.1], "900 K": [1.7, 1.7, 1.7, 2.2]}, "highest_power_factor_over_relaxation_time_1e10_W_per_m_K2_s": {"300 K": 6.2, "600 K": 20, "900 K": 29}, "doping_at_that_power_factor_per_cm3": {"300 K": 1e+21, "600 K": 1e+21, "900 K": 1e+21}, "seebeck_coefficient_at_that_power_factor_microvolt_per_K": {"300 K": -57, "600 K": -100, "900 K": -114}, "overlap_of_these_bands_eV": 0.09}, "structure": {"cell": {"a": 8.958, "b": 6.328, "c": 6.468}, "sites": [["Rh", "8d", 0.1065, 0.248, 0.0337], ["Se", "4c", 0, 0.5472, 0.25], ["Se", "8d", 0.1515, 0.1096, 0.3949]], "relaxed_in": "r²SCAN", "starting_structure": "a calculated one from the Materials Project"}, "ground_state": {"method": "r²SCAN", "program": "dft", "energy_above_hull_meV_per_atom": 0, "magnetic_order": "none"}, "notes_on_the_results": {"notes": ["The undoped crystal's own electrons and holes change the coefficient by 10 μV/K or more up to 10²⁰ per cm³ at 300 K, up to 10²¹ at 600 K and up to 10²¹ at 900 K, and the second set's often at heavier doping and lower temperature too. Those values hang on the overlap, and on giving electrons and holes the same relaxation time. r²SCAN can close a real gap.", "The bands have an overlap of 0.09 eV, against an overlap of 0.11 eV without spin–orbit coupling. A narrow gap or an overlap can change much with the method, and these results with it.", "Within 0.3 eV of their bottom, the conduction bands have minima at a point near k = (0, 0.2, 0) (2 valleys) and at the zone-boundary point k = (0.5, 0, 0) (one valley, 0.19 eV higher). Here k is in the reciprocal axes of the conventional cell. Valleys with a barrier of under 15 meV between them count as one. Where two bands cross, the interpolation can make the crossing look like a valley.", "The sums count the calculated bands' states within 1.2 eV of the band edges, with BoltzTraP2's limit on the Fermi function's argument (fd._FD_XMAX) set to 60. For the second set, our script finds the mean squared velocity at each energy in bins of 0.005 meV, on up to eight randomly shifted k-meshes.", "BoltzTraP2 interpolated the bands from 990 k-points that symmetry leaves distinct, and misses further points near the edges by about 1 meV. The crystal's lattice planes lie up to 9.0 Å apart, so each k-point near a band edge was put on a line of 12 across the zone, at right angles to those planes. As a check, the sums were repeated with lines of half as many, and with a Fourier series that is smoother from one line to the next, and on a coarser mesh of the interpolated bands, each time with other random shifts. That changes the given tables of Seebeck coefficients and conductivities by 5% or less, with a coefficient's size taken as at least 86 μV/K and at most 500. Any that it changes by over 5%, or doesn't give, is null, as is an axis's coefficient wherever its conductivity is. So is any mass or power factor that rests on one, or itself changes by over 10%, or whose best doping isn't settled.", "If the real crystal has a gap, even HSE06 may leave it too narrow or closed, since the structure was relaxed without one, which can move the bonds that set it.", "The undoped values hang on the overlap, and the coefficient above all on the assumption that electrons and holes have the same relaxation time. At 600 and 900 K the two sets disagree even in its sign, so the bands alone don't settle it.", "The highest power factor is sought among the dopings of 10¹⁷ to 10²¹ per cm³ that give the coefficient the carriers' own sign, and leave the Fermi level within 0.5 eV of the overlap. At 300, 600 and 900 K it is still rising at one of those limits. At 300 K its coefficient is under 100 μV/K in size, so the carriers' own conduction of heat would leave a poor thermoelectric.", "The remaining notes are on the crystal's structure and ground state.", "The ground state's bands, in r²SCAN, touch or overlap only slightly, and that functional can close a real gap."]}, "run_times": {"this_property": ["r²SCAN+SOC single point with band energies, 5 runs (20 atoms, 150 k-points): from 68 s (bands at 26 k-points) to 5.2 min (bands at 71 k-points) on 16 vCPUs (Intel Xeon), summing to 15 min.", "r²SCAN+SOC single point with band energies, 6 runs (20 atoms, 150 k-points): from 2.1 min (bands at 107 k-points) to 7.0 min (bands at 106 k-points) on 16 vCPUs (Intel Xeon), summing to 26 min.", "BoltzTraP2, band interpolation and Boltzmann transport, 4 runs (20 atoms, 16 bands): from 19 s to 54 s (both of those: 990 irreducible k-points) on 4 vCPUs, summing to 2.1 min.", "BoltzTraP2, band interpolation and search for valleys (20 atoms, 16 bands, 357 irreducible k-points): 8 s on 4 vCPUs (AMD EPYC).", "Together these used 11 vCPU-hours."]}}